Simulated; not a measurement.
{"title": "C(CH₃)₃* → H* + CH₂C(CH₃)₂(g), at the two atoms of one dimer (In–C(CH₃)₃ and bare P) on InP(001)-2×4 with mixed dimers", "sort": "β-hydride elimination", "process": "epitaxy on InP from the vapour, or its doping, pretreatment or contamination", "equation": "C(CH₃)₃* → H* + CH₂C(CH₃)₂(g)", "surface": "InP(001)-2×4 with mixed dimers: one In–P dimer on a whole layer of paired In atoms. It is clean but for the reacting site. The site is the two atoms of one dimer (In and P), of which the first bears C(CH₃)₃ and the second nothing. In the equation, * marks a group on the surface.", "series": [{"series": "β-hydride elimination, as the reaction changes (crystal: InP; face: (001)-2×4 with mixed dimers; cover of the other sites: none; site: the two atoms of one dimer; other atom's group: nothing)", "what_changes": "the reaction", "here": "C(CH₃)₃* → H* + CH₂C(CH₃)₂(g), at the two atoms of one dimer (In–C(CH₃)₃ and bare P)"}, {"series": "β-hydride elimination, as the crystal changes (reaction: C(CH₃)₃* → H* + CH₂C(CH₃)₂(g); face: (001)-2×4 with mixed dimers; cover of the other sites: none; site: the two atoms of one dimer; other atom's group: nothing)", "what_changes": "the crystal", "here": "InP, at the two atoms of one dimer (In–C(CH₃)₃ and bare P)"}, {"series": "β-hydride elimination, as the face changes (reaction: C(CH₃)₃* → H* + CH₂C(CH₃)₂(g); crystal: InP; cover of the other sites: none; other atom's group: nothing)", "what_changes": "the face", "here": "(001)-2×4 with mixed dimers, at the two atoms of one dimer (In–C(CH₃)₃ and bare P)"}], "method": {"slab": "The slab has 7 atomic layers, and was built at the bulk's r²SCAN+rVV10 lattice constants. Its lowest two layers are held, as is the underside's ending of H on three dangling bonds in four. The top's reconstruction and cover were chosen, and weren't tested against others. For this record DFT relaxed all but the 56 held atoms of the slab's 137 (In₅₀P₅₀C₄H₃₃), in a periodic cell of 16.65 by 16.65 Å at 90° (2.77 nm²) that is 27.5 Å high.", "dft": "Plane-wave PAW DFT in our DFT code, with a cutoff of 510 eV (around which the plane waves fade out), the single k-point (0.25, 0.25), Gaussian smearing of 0.02 eV and a dipole correction. Each gas is one molecule in a box, at the same cutoff. Structures were converged on r²SCAN+rVV10's own forces, to 0.03 eV/Å unless a doubt says otherwise, by our optimiser, in which a learned potential only chooses the next point. Each energy is then a single point with a search for lower electronic states, magnetic ones included. The values in HSE06-D3(BJ), rev-vdW-DF2 and RPBE are such single points on r²SCAN+rVV10's structures, and not those methods' own minima or saddles. RPBE has no dispersion term, so can put a state that dispersion binds, as it does a large adsorbed molecule, far too high.", "search": "Paths were searched with the potential PET-MAD (PET-MAD-S 1.6, learned from r²SCAN without spin), with D3(BJ) added. From 6 choices of reacting atoms it relaxed 99 poses with the bonds half made, tried to climb from 16 of them to saddles, and drove the bonds from 10 other starts, and found 13 paths, repeats included. The choices were of these sorts: the group's β H atom goes to the In atom that bore the alkyl; the group's β H atom goes to a surface P atom that is bonded to its site. 3 of the lowest paths were then tried in DFT. The record gives one that runs downhill from the gas if there is one, and otherwise the lowest, preferring those without side reactions. Each saddle has a negative curvature in DFT, and was followed down on both sides. A lower path, or another reaction altogether, may exist.", "zero_point_terms": "They are harmonic, from the vibrations of 19 atoms at and around the reacting bonds, with all the others held. Each is for r²SCAN+rVV10's own states, and needn't suit a method whose value is between others.", "warnings": "The optimiser's points go through the program's interface for dynamics, which can warn of a trajectory's energy whenever the search jumps to an unrelated structure. A real change of electronic state at a given structure shows against its single point, and is then listed as a doubt."}, "known_errors": ["Too few measurements were found to check this sort of step. Against 2 barriers to ethylene's leaving from ethyl groups on Si(001), with and without Ge, with zero-point terms added and the lowest of our mechanisms for each, r²SCAN+rVV10 was off by 0.06 eV on average (3% of their mean size), and too high in 1. On the same structures the error was 0.17 eV (9%) in HSE06-D3(BJ), 0.16 eV (8%) in rev-vdW-DF2, 0.59 eV (31%) in RPBE. Both references rest on desorption peaks with an assumed prefactor, and are uncertain by about 15%.", "In 94 random steps of this kind, a second search with two to four times the tries found a path more than 0.1 eV lower, or one with no barrier, in 6, where barriers averaged 1.0 eV. Six slower ones hadn't ended, and neither search can find a mechanism that wasn't among its routes.", "On our structures, mostly of non-metals, VASP's single points repeated 133 of r²SCAN+rVV10's barriers to 0.008 eV on average (1% of their mean size), and 159 reaction energies to 0.012 eV (1%). A finer k-mesh moved such values by under 0.01 eV on average (under 1%), and by 0.17 eV at most.", "Energies are electronic ones, extrapolated to no smearing, with no zero-point, thermal or entropy terms and no spin–orbit coupling. They hold for this slab and coverage, and the slab's size wasn't varied for this case."], "reacting_bonds": {"site_and_mechanism": "the group's β H atom goes to a surface P atom that is bonded to its site", "bonds_to_form": ["H133–P3"], "bonds_to_break": ["C130–H133"], "bonds_free_to_break_or_stay": ["In2–C130", "In2–C125"]}, "outcome": "One saddle was found on the path.", "values": [{"quantity": "barrier", "definition": "The energy of the saddle less that of the surface before the step. The path itself starts 0.18 eV above the latter, and no barrier between those two was calculated.", "eV": {"r²SCAN+rVV10": 1.16, "HSE06-D3(BJ)": 1.21, "rev-vdW-DF2": 1.17, "RPBE": 1.19}, "agreement": "The slab's 3 methods with dispersion span 0.05 eV, or 4% of r²SCAN+rVV10's value.", "zero_point_term_to_add_eV": {"r²SCAN+rVV10": -0.17}}, {"quantity": "reverse barrier", "definition": "The energy of the saddle less that of the path's end.", "eV": {"r²SCAN+rVV10": 1.31, "HSE06-D3(BJ)": 1.36, "rev-vdW-DF2": 1.21, "RPBE": 1.14}, "agreement": "The slab's 3 methods with dispersion span 0.15 eV, or 11% of r²SCAN+rVV10's value.", "zero_point_term_to_add_eV": {"r²SCAN+rVV10": -0.1}}, {"quantity": "reaction energy", "definition": "The energy of the products apart less that of the surface before the step. It's negative where the step releases energy. The surface after was relaxed from this path's end, and may not be in its lowest form.", "eV": {"r²SCAN+rVV10": 0.58, "HSE06-D3(BJ)": 0.59, "rev-vdW-DF2": 0.55, "RPBE": 0.1}, "agreement": "The slab's 3 methods with dispersion agree on the sign, and span 0.04 eV, or 7% of r²SCAN+rVV10's value. RPBE, without dispersion, has the same sign as r²SCAN+rVV10.", "zero_point_term_to_add_eV": {"r²SCAN+rVV10": -0.12}}, {"quantity": "reaction energy before anything leaves", "definition": "The energy of the path's end less that of the surface before the step.", "eV": {"r²SCAN+rVV10": -0.15, "HSE06-D3(BJ)": -0.15, "rev-vdW-DF2": -0.04, "RPBE": 0.05}, "agreement": "The slab's 3 methods with dispersion agree on the sign, and span 0.11 eV, or 73% of r²SCAN+rVV10's value. RPBE, without dispersion, has the opposite sign to r²SCAN+rVV10.", "zero_point_term_to_add_eV": {"r²SCAN+rVV10": -0.07}}, {"quantity": "desorption energy of what leaves", "definition": "The energy of the products apart less that of the path's end. It includes the surface's relaxation afterwards, and no barrier to it was searched for.", "eV": {"r²SCAN+rVV10": 0.73, "HSE06-D3(BJ)": 0.75, "rev-vdW-DF2": 0.59, "RPBE": 0.06}, "agreement": "The slab's 3 methods with dispersion agree on the sign, and span 0.16 eV, or 22% of r²SCAN+rVV10's value. RPBE, without dispersion, has the same sign as r²SCAN+rVV10.", "zero_point_term_to_add_eV": {"r²SCAN+rVV10": -0.04}}], "rate_constants": {"about": "log₁₀ of rates in s⁻¹ over one saddle at one site, by harmonic transition-state theory. Each takes its method's energies, and r²SCAN+rVV10's quantum vibrations of the atoms that the zero-point terms cover, with those under 50 cm⁻¹ raised to that. The spread is that of the methods with dispersion. It isn't the whole error, since tunnelling, other paths, anharmonic motion and the other atoms' entropy are left out. None is given where a barrier is too low for the theory, or from a molecule that the method binds by under 3kT. They haven't been checked against measurements, and aren't rates of growth or etching.", "tables": [{"of": "From the surface before the step over the saddle.", "rates": [{"celsius": 400, "log10_per_second": {"r²SCAN+rVV10": 5.2, "HSE06-D3(BJ)": 4.9, "rev-vdW-DF2": 5.1, "RPBE": 5.0}, "spread_in_decades": 0.3}, {"celsius": 550, "log10_per_second": {"r²SCAN+rVV10": 6.6, "HSE06-D3(BJ)": 6.3, "rev-vdW-DF2": 6.5, "RPBE": 6.4}, "spread_in_decades": 0.3}, {"celsius": 700, "log10_per_second": {"r²SCAN+rVV10": 7.6, "HSE06-D3(BJ)": 7.4, "rev-vdW-DF2": 7.6, "RPBE": 7.5}, "spread_in_decades": 0.2}]}, {"of": "Backwards from the path's end over the saddle. The molecule can desorb instead, so this doesn't rank gases by how readily they react.", "rates": [{"celsius": 400, "log10_per_second": {"r²SCAN+rVV10": 3.4, "HSE06-D3(BJ)": 3.0, "rev-vdW-DF2": 4.1, "RPBE": null}, "spread_in_decades": 1.1}, {"celsius": 550, "log10_per_second": {"r²SCAN+rVV10": 5.1, "HSE06-D3(BJ)": 4.8, "rev-vdW-DF2": 5.7, "RPBE": null}, "spread_in_decades": 0.9}, {"celsius": 700, "log10_per_second": {"r²SCAN+rVV10": 6.2, "HSE06-D3(BJ)": 6.0, "rev-vdW-DF2": 6.7, "RPBE": null}, "spread_in_decades": 0.7}]}]}, "states": {"about": "All of these are r²SCAN+rVV10's, unless a key names another method. An atom's number is its place in the cell, and a bonded neighbour is any atom within about 1.3 times the sum of the covalent radii, which at a saddle can be a mere contact. Energies count from the surface before the step, with any arriving gas far away. An imaginary wavenumber is from DFT's curvature along a direction that the optimiser's model gave, so its size is a lower limit. Stiff vibrations are the harmonic ones above 1300 cm⁻¹, of the atoms around the reacting bonds alone. Atoms' moments are Hirshfeld's. A slab's gap and edges are those of the whole thin slab at its k-points, surface states and underside included, so they aren't the material's own. Those points omit Γ, so they can overstate even the slab's gap, and serve only to compare states. Where a molecule has no bound empty level, its LUMO is a state of its box. The dipole is the whole cell's, and is positive where its positive end is on top.", "in_order": [{"state": "the surface before the step", "is": "a minimum", "energy_eV": 0.0, "lengths_Å": {"H133–P3": 3.57, "C130–H133": 1.09, "In2–C130": 2.98, "In2–C125": 2.26}, "bonded_neighbours_Å": {"In2": "C125 2.26, P3 2.60, In11 2.86, In10 3.04", "P3": "In14 2.54, In15 2.54, In2 2.60", "C125": "C126 1.52, C134 1.52, C130 1.52, In2 2.26", "C130": "H133 1.09, H132 1.09, H131 1.10, C125 1.52", "H133": "C130 1.09"}, "bader_charges_e": {"In2": 0.64, "P3": -0.84, "C125": -0.2, "C130": 0.02, "H133": -0.01}, "moments_muB": {"cell": 1.0, "In10": 0.27, "In2": 0.14, "C125": 0.11}, "gap_eV": {"r²SCAN+rVV10": 0.49, "HSE06-D3(BJ)": 0.79}, "band_edges_from_the_vacuum_eV": {"r²SCAN+rVV10": {"highest_filled": -4.61, "lowest_empty": -4.11}, "HSE06-D3(BJ)": {"highest_filled": -4.75, "lowest_empty": -3.95}}, "dipole_e_Å": 0.25}, {"state": "the path's start", "is": "a minimum", "energy_eV": 0.18, "lengths_Å": {"H133–P3": 3.48, "C130–H133": 1.09, "In2–C130": 3.09, "In2–C125": 2.22}}, {"state": "the saddle", "is": "a saddle", "energy_eV": 1.16, "lengths_Å": {"H133–P3": 1.55, "C130–H133": 1.62, "In2–C130": 3.09, "In2–C125": 2.38}, "angles_deg": {"C130–H133–P3": 152}, "imaginary_wavenumber_per_cm": 821, "bonded_neighbours_Å": {"In2": "C125 2.38, P3 2.64, In11 2.83, In10 2.84", "P3": "H133 1.55, In15 2.57, In14 2.57, In2 2.64", "C125": "C130 1.43, C126 1.52, C134 1.52, In2 2.38", "C130": "H131 1.09, H132 1.09, C125 1.43", "H133": "P3 1.55"}, "bader_charges_e": {"In2": 0.56, "P3": -0.61, "C125": -0.17, "C130": -0.12, "H133": -0.06}, "moments_muB": {"cell": 1.0, "C130": 0.31, "P3": 0.18, "In2": 0.11}, "gap_eV": {"r²SCAN+rVV10": 0.64, "HSE06-D3(BJ)": 1.01}, "dipole_e_Å": 0.46}, {"state": "the path's end", "is": "a minimum", "energy_eV": -0.15, "lengths_Å": {"H133–P3": 1.42, "C130–H133": 3.63, "In2–C130": 2.64, "In2–C125": 2.97}, "bonded_neighbours_Å": {"In2": "C130 2.64, P3 2.65, In11 2.80, In10 2.81", "P3": "H133 1.42, In14 2.60, In2 2.65, In15 2.68", "C125": "C130 1.35, C134 1.49, C126 1.49", "C130": "H131 1.08, H132 1.08, C125 1.35, In2 2.64", "H133": "P3 1.42"}, "bader_charges_e": {"In2": 0.49, "P3": -0.15, "C125": -0.02, "C130": -0.15, "H133": -0.51}, "moments_muB": {"cell": 1.0, "In16": 0.4, "In15": 0.19}, "gap_eV": {"r²SCAN+rVV10": 0.6, "HSE06-D3(BJ)": 0.79}, "dipole_e_Å": 1.02}, {"state": "the surface after the step", "is": "a minimum", "lengths_Å": {"H133–P3": 1.42}, "stiff_vibrations_per_cm": [2392], "bonded_neighbours_Å": {"In2": "P3 2.64, In11 2.80, In10 2.81", "P3": "H133 1.42, In14 2.60, In2 2.64, In15 2.67", "H133": "P3 1.42"}, "bader_charges_e": {"In2": 0.41, "P3": -0.15, "H133": -0.5}, "moments_muB": {"cell": 1.0, "In16": 0.4, "In15": 0.18}, "gap_eV": {"r²SCAN+rVV10": 0.59, "HSE06-D3(BJ)": 0.79}, "band_edges_from_the_vacuum_eV": {"r²SCAN+rVV10": {"highest_filled": -3.91, "lowest_empty": -3.31}, "HSE06-D3(BJ)": {"highest_filled": -3.89, "lowest_empty": -3.1}}, "dipole_e_Å": 0.47}, {"state": "the leaving gas", "is": "a molecule of C₄H₈", "bonded_neighbours_Å": {"C125": "C130 1.33, C134 1.50, C126 1.50", "C130": "H131 1.08, H132 1.08, C125 1.33"}, "bader_charges_e": {"C125": -0.01, "C130": -0.05}, "homo_lumo_gap_eV": {"r²SCAN+rVV10": 5.79, "HSE06-D3(BJ)": 6.17}}]}, "structures": {"about": "Positions in Å of the reacting groups and the atoms that hold them, with the vacuum along +z. The slab is periodic in its plane, so two bonded atoms may be printed a cell apart. The minima and saddles are r²SCAN+rVV10's.", "the path's start": "In2 8.39 7.08 16.12; P3 8.38 9.70 15.50; In10 6.21 6.27 14.49; In11 10.57 6.31 14.47; In14 6.32 10.34 14.12; In15 10.45 10.32 14.11; C125 8.41 6.78 18.33; C126 9.74 6.13 18.70; H127 9.77 5.95 19.79; H128 9.88 5.17 18.21; H129 10.59 6.77 18.45; C130 8.26 8.12 19.03; H131 7.32 8.62 18.78; H132 8.27 7.97 20.12; H133 9.07 8.81 18.79; C134 7.26 5.86 18.69; H135 7.26 5.66 19.77; H136 6.29 6.29 18.43; H137 7.33 4.89 18.19", "the saddle": "In2 8.39 7.20 15.97; P3 8.39 9.81 15.52; In10 6.17 6.26 14.48; In11 10.62 6.30 14.47; In14 6.29 10.35 14.14; In15 10.49 10.33 14.13; C125 8.41 7.57 18.32; C126 9.69 6.87 18.76; H127 9.76 6.87 19.86; H128 9.73 5.83 18.43; H129 10.58 7.37 18.38; C130 8.41 9.00 18.49; H131 7.48 9.49 18.79; H132 9.32 9.50 18.78; H133 8.40 9.78 17.07; C134 7.16 6.85 18.79; H135 7.11 6.85 19.89; H136 6.25 7.34 18.42; H137 7.13 5.81 18.46", "the path's end": "In2 8.42 7.12 15.63; P3 8.41 9.76 15.49; In10 6.05 6.26 14.39; In11 10.79 6.31 14.37; In14 6.26 10.34 14.15; In15 10.72 10.32 14.25; C125 8.41 5.65 18.21; C126 9.68 4.86 18.17; H127 9.73 4.20 19.04; H128 9.68 4.20 17.29; H129 10.56 5.50 18.15; C130 8.41 7.00 18.26; H131 7.48 7.55 18.37; H132 9.33 7.56 18.37; H133 8.35 10.32 16.79; C134 7.15 4.85 18.17; H135 7.11 4.19 19.05; H136 6.26 5.48 18.15; H137 7.15 4.18 17.30"}, "run_times": ["relaxations with the learned potential PET-MAD and D3(BJ) (137 atoms): 38 s on 8 vCPUs (AMD EPYC).", "search for the step's paths with the learned potential PET-MAD and D3(BJ) (137 atoms): 2,400 s on 16 vCPUs (Intel Xeon).", "a run of our DFT code that needed more memory, 7 runs (125 to 137 atoms): 560 to 1,779 s each on 16 vCPUs (AMD EPYC, Intel Xeon).", "r²SCAN+rVV10 relaxation in our DFT code, with the learned potential PET-MAD choosing the steps, 2 runs (125 to 137 atoms): 422 to 1,246 s each on 32 vCPUs (AMD EPYC, AMD EPYC 9755).", "r²SCAN+rVV10 single point in our DFT code, with a search for lower electronic states, 5 runs (125 to 137 atoms): 466 to 1,297 s each on 16 vCPUs (AMD EPYC, Intel Xeon).", "r²SCAN+rVV10 search for saddles and their ends in our DFT code, with the learned potential PET-MAD choosing the steps (137 atoms): 11,881 s on 32 vCPUs (Intel Xeon).", "r²SCAN+rVV10 relaxation of a molecule in our DFT code, with the learned potential PET-MAD choosing the steps (12 atoms): 94 s on 8 vCPUs (Intel Xeon).", "r²SCAN+rVV10 single point of a molecule in our DFT code, with a search for lower electronic states (12 atoms): 47 s on 8 vCPUs (AMD EPYC 9755).", "rev-vdW-DF2 single point of a molecule in our DFT code, with a search for lower electronic states (12 atoms): 19 s on 8 vCPUs (AMD EPYC 9755).", "RPBE single point of a molecule in our DFT code, with a search for lower electronic states (12 atoms): 9 s on 8 vCPUs (AMD EPYC 9755).", "HSE06-D3(BJ) single point of a molecule in our DFT code, with a search for lower electronic states (12 atoms): 23 s on 8 vCPUs (AMD EPYC 9755).", "rev-vdW-DF2 single point in our DFT code, with a search for lower electronic states (137 atoms): 595 s on 16 vCPUs (AMD EPYC).", "RPBE single point in our DFT code, with a search for lower electronic states (137 atoms): 778 s on 16 vCPUs (Intel Xeon).", "HSE06-D3(BJ) single point in our DFT code, with a search for lower electronic states (137 atoms): 44 s on one H100.", "rev-vdW-DF2 single points on 3 structures in our DFT code, with a search for lower electronic states (137 atoms): 2,688 s on 16 vCPUs (Intel Xeon).", "RPBE single points on 3 structures in our DFT code, with a search for lower electronic states (137 atoms): 976 s on 16 vCPUs (Intel Xeon 6975P-C).", "HSE06-D3(BJ) single points on 3 structures in our DFT code, with a search for lower electronic states (137 atoms): 111 s on one H100.", "r²SCAN+rVV10 force constants by finite differences in our DFT code, 4 runs (125 to 137 atoms): 2,031 to 6,579 s each on 32 vCPUs (AMD EPYC, Intel Xeon).", "r²SCAN+rVV10 force constants by finite differences in our DFT code (12 atoms): 244 s on 8 vCPUs (AMD EPYC 9755)."]}